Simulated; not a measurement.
{"formula": "Sc(TeO3)F", "space_group": "Pnna", "property": "electric field gradients and quadrupole couplings", "method": {"name": "r²SCAN", "program": "dft", "known_error": "In our tests on 74 crystals, 83 quadrupole couplings of various elements lay typically 10% from the measured ones, and within 25% four times in five, though small ones can be far off."}, "notes": ["The gradients are for atoms at rest. Vzz is the tensor's principal value of largest size. A coupling is the size of eQVzz/h, for the isotope's tabulated quadrupole moment Q (Stone, IAEA, INDC(NDS)-0833, 2021). A site's number counts its element's sites in the structure's order.", "Spin–orbit coupling is left out, which can move the gradients at and beside Te. In our tests it moved some heavy elements' by next to nothing, and Bi's in Bi₂Se₃ by over half.", "The remaining notes are on the crystal's structure and ground state.", "The gap in r²SCAN is typically 20 to 30% too narrow, by our tests."], "values": {"sites": {"Sc1": {"Vzz_1e21_V_per_m2": 1.62, "asymmetry": 0.56, "Vzz_axis": "at 81° to its shortest bond (to O)", "isotope": "45Sc", "quadrupole_coupling_size_MHz": 8.6, "highest_NQR_line_MHz": 1.78}, "Sc2": {"Vzz_1e21_V_per_m2": -3.08, "asymmetry": 0.03, "Vzz_axis": "towards a neighbouring O", "isotope": "45Sc", "quadrupole_coupling_size_MHz": 16.4, "highest_NQR_line_MHz": 3.51}, "Te": {"Vzz_1e21_V_per_m2": -47.6, "asymmetry": 0.15}, "O1": {"Vzz_1e21_V_per_m2": 9.53, "asymmetry": 0.21, "isotope": "17O", "quadrupole_coupling_size_MHz": 5.9, "highest_NQR_line_MHz": 1.75}, "O2": {"Vzz_1e21_V_per_m2": 8.64, "asymmetry": 0.21, "isotope": "17O", "quadrupole_coupling_size_MHz": 5.35, "highest_NQR_line_MHz": 1.59}, "O3": {"Vzz_1e21_V_per_m2": 11.4, "asymmetry": 0.26, "isotope": "17O", "quadrupole_coupling_size_MHz": 7.05, "highest_NQR_line_MHz": 2.09}, "F": {"Vzz_1e21_V_per_m2": 5.12, "asymmetry": 0.01}}}, "structure": {"cell": {"a": 5.796, "b": 22.125, "c": 5.538}, "sites": [["Sc", "4c", 0.25, 0, 0.1776], ["Sc", "4d", 0.072, 0.25, 0.25], ["Te", "8e", 0.2067, 0.6076, 0.8046], ["O", "8e", 0.0455, 0.1606, 0.3508], ["O", "8e", 0.0561, 0.5505, 0.5948], ["O", "8e", 0.1367, 0.5608, 0.0749], ["F", "8e", 0.1849, 0.7315, 0.5019]], "relaxed_in": "r²SCAN", "starting_structure": "a measured one from the Crystallography Open Database"}, "ground_state": {"method": "r²SCAN", "program": "dft", "energy_above_hull_meV_per_atom": 0, "magnetic_order": "none"}, "run_times": {"this_property": ["r²SCAN single point with electric field gradients (48 atoms, 60 k-points): 27 s on 16 vCPUs (AMD EPYC)."]}}